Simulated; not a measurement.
{"formula": "HfZrAg4", "space_group": "P4/mmm", "property": "electric field gradients and quadrupole couplings", "method": {"name": "r²SCAN", "program": "dft", "known_error": "In our tests on 74 crystals, none a known magnet or with a U, 83 quadrupole couplings lay typically 10% from the measured ones, but small ones can be far off, and in four salts with nearly degenerate d orbitals Fe's Mössbauer splittings were mostly 1.6 to 3 times too large."}, "notes": ["The gradients are for atoms at rest. Vzz is the tensor's principal value of largest size. A coupling is the size of eQVzz/h, for the isotope's tabulated quadrupole moment Q (Stone, IAEA, INDC(NDS)-0833, 2021). A site's number counts its element's sites in the structure's order.", "Spin–orbit coupling is left out, which can move the gradients at and beside Hf. In our tests it moved some heavy elements' by next to nothing, and Bi's in Bi₂Se₃ by over half.", "The gradients are those of the magnetic state, whose order, uneven filling of the orbitals or slight distortion can give a site a gradient or an asymmetry that the structure's symmetry forbids. Where it makes a site's atoms differ, the largest is given. An NQR line leaves out the hyperfine field of that order, which would split it."], "caution": "Some of these results are doubtful; see the notes after them.", "structure": {"cell": {"a": 3.519, "c": 9.035}, "sites": [["Hf", "1a", 0, 0, 0], ["Zr", "1d", 0.5, 0.5, 0.5], ["Ag", "2g", 0, 0, 0.3247], ["Ag", "2h", 0.5, 0.5, 0.1689]], "relaxed_in": "r²SCAN", "starting_structure": "a calculated one from the Open Quantum Materials Database"}, "values": {"sites": {"Hf": {"Vzz_1e21_V_per_m2": 10.5, "asymmetry": 0.0, "Vzz_axis": "along c (towards a neighbouring Ag)", "isotope": "177Hf", "quadrupole_coupling_size_MHz": 855, "highest_NQR_line_MHz": 183}, "Zr": {"Vzz_1e21_V_per_m2": 4.13, "asymmetry": 0.0, "isotope": "91Zr", "quadrupole_coupling_size_MHz": 17.6, "highest_NQR_line_MHz": 5.27}, "Ag1": {"Vzz_1e21_V_per_m2": 0.47, "asymmetry": 0.0}, "Ag2": {"Vzz_1e21_V_per_m2": -0.55, "asymmetry": 0.0}}}, "ground_state": {"method": "r²SCAN", "program": "dft", "energy_above_hull_meV_per_atom": 62, "magnetic_order": "ferrimagnetic", "kind_of_order_is_decided_in_this_method": false}, "notes_on_the_results": {"notes": ["At Zr, Ag1 and Ag2, a coarser mesh of k-points may change the gradient by up to a quarter, or by 0.04 × 10²¹ V/m² where it is small.", "The remaining notes are on the crystal's structure and ground state.", "The magnetic order is undecided, since the lowest states are too close to rank with confidence. DFT often gives a metal weak moments that the real one lacks, so this one's may not be real."]}, "run_times": {"this_property": ["r²SCAN single point with electric field gradients, 2 runs (6 atoms, spin-polarised): 38 s (1,620 k-points) and 67 s (3,468 k-points) on 16 vCPUs (AMD EPYC)."]}}